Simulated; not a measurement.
{"formula": "Sc2NiAg", "space_group": "Fm-3m", "property": "optical response and colour of a metal", "method": {"name": "r²SCAN", "program": "dft", "known_error": "In our tests on 21 metals, its reflectance near 633 nm missed the measured one by 4 percentage points in the median, but by 19 to 28 in copper, TiN and AuAl₂, and in an earlier test by 38 in VN."}, "notes": ["The spectrum is that of independent particles, without local fields or spin–orbit coupling. The free electrons' damping isn't calculated, but taken as 0.1 eV. The transitions between bands are smeared by 0.1 eV, and their lifetimes, which would smooth peaks and dips, are left out.", "A reflectance is a flat surface's at normal incidence, and the colour is that of its mirror reflection in daylight. They and ε are means over polarisations. The film is free-standing and has that mean ε, and the sunlight is AM1.5G. The sphere is far smaller than the wavelength, and a value for a range is a mean over photon energy. The dip is the lowest clear local minimum from 390 to 750 nm, and its place is only rough.", "r²SCAN puts the filled d bands of Ag too high, so any transitions from them begin too low, in a true metal by some tenths of an eV.", "The lowest plasmon is taken as the first energy at which ε₁ rises through zero with an ε₂ under 2, or under 5 if that zero is sharp. The strongest peak of energy loss can lie far higher."], "caution": "The crystal's structure or ground state is in some doubt; see the notes after the results.", "values": {"unscreened_plasma_energy_of_free_electrons_eV": 5.52, "lowest_plasmon_eV": 5.6, "interband_onset_eV": null, "reflectance_percent": {"450 nm": 39, "550 nm": 44, "633 nm": 38, "650 nm": 37}, "permittivity_at_633_nm": {"ε1": 2.1, "ε2": 9.5}, "dip_in_reflectance": {"wavelength_nm": 420, "reflectance_percent": 34}, "interband_ε2": {"0.5 eV": 38, "0.75 eV": 16, "1 eV": 7.0, "1.25 eV": 4.1, "1.5 eV": 5.3, "2 eV": 9.8, "3 eV": 8.3, "5 eV": 7.2}, "colour_CIELAB": {"L*": 71, "a*": -6, "b*": 4, "C*": 7}, "sunlight_absorbed_by_an_opaque_piece_percent": 41, "daylight_through_a_10_nm_film_percent": 38, "absorption_of_a_small_sphere_in_water_um2_per_um3": {"400 to 700 nm": 22, "700 to 1350 nm": 12}, "mean_interband_ε2_from_800_to_2500_nm": 11}, "structure": {"cell": {"a": 6.577}, "sites": [["Sc", "8c", 0.25, 0.25, 0.25], ["Ni", "4a", 0, 0, 0], ["Ag", "4b", 0.5, 0.5, 0.5]], "relaxed_in": "r²SCAN", "starting_structure": "a calculated one from the Alexandria database"}, "ground_state": {"method": "r²SCAN", "program": "dft", "energy_above_hull_meV_per_atom": 58, "magnetic_order": "none"}, "notes_on_the_results": {"notes": ["The mean ε₁ first rises through zero at 1.80 eV, but with an ε₂ of 7.7 that is too damped to count as a plasmon. The lowest zero that is sharp, or has little loss, is the plasmon at 5.60 eV.", "Up to 8 eV, the mean ε₂ of the transitions between bands has local peaks of 11 at 2.2 eV, 13 at 3.7 eV and 8.9 at 6.5 eV. It is already over 1 at 0.3 eV, the lowest energy that is looked at, so no onset is given. A clear window, in which it stays under 1 just above the plasmon, is looked for only where the plasmon lies under 5 eV.", "Between 0.5 and 5 eV, a small sphere of it in water absorbs with its most prominent peak at 1.61 eV, where its cross-section for each volume is 25 μm² per μm³ and ε is −3.3 + 6.9i. By 5 eV that cross-section has risen further, to 74. The sphere's plasmon needs ε₁ near −3.5 and a small ε₂.", "The remaining notes are on the crystal's structure and ground state.", "Another structure of this formula, one from Alexandria in space group P4/mmm, lies 55 meV per atom below the crystal."]}, "run_times": {"this_property": ["r²SCAN single point with independent-particle optics (4 atoms, 1,024 k-points, 68 bands, k·p interpolation between the k-points): 47 s on 4 vCPUs (Intel Xeon)."]}}